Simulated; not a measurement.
{"formula": "RbAgTc2O8", "space_group": "C2/m", "property": "orbital make-up of the electronic states", "method": {"name": "r²SCAN, with Löwdin's projections of the states", "program": "our DFT code", "known_error": "In our tests on 61 crystals, our DFT code and VASP agreed within 0.05 eV on a centre and 1 point on a share nine times in ten, but another choice of orbitals often changes a share by 10 to 60% of itself, and typically moves a centre by 0.1 eV, or by 0.3 for an early metal's d and 0.7 for a metal's p."}, "notes": ["Our DFT code projects the states on free atoms' orbitals, made orthogonal by Löwdin's method, and our own script averages over energy, so counts and shares are approximate.", "A shell's centre is the mean energy of the middle 80% of its filled states, over all its element's atoms, and its marks are the means around their 10% and 90% points. Its count includes its share of the bonds, so a formally empty shell has one too.", "What a shell has below the lowest energy that is counted, as in the 2s bands of N, O and F, is left out, so its count can be short.", "Energies are from the valence-band top, and states are counted down to −12 eV, or −17 for Rb 4p. A shell may have gaps between its marks, so its centre is a mean and needn't be a level. Weight in a distant band can pull a mark far out, and the centre too.", "The shares of the highest filled and the lowest empty state are means over any states that are degenerate with them. Those within 0.3 eV can differ, since a flatter band nearby can outweigh that state.", "The rest of the states lies in shells that aren't named, such as most elements' outer s, or in no orbital, as between the atoms. Most metals' empty p shells aren't projected on, so their neighbours' counts and shares take in part of that weight.", "These states are calculated without spin–orbit coupling, which would split Rb 4p.", "The remaining notes are on the crystal's structure and ground state.", "r²SCAN puts Cu's and Ag's filled d levels too high, so such a compound's gap is typically 0.8 to 1.5 eV too narrow, and can close."], "caution": "The crystal's structure or ground state is in some doubt; see the notes after the results.", "structure": {"cell": {"a": 10.53, "b": 5.789, "c": 7.222, "beta": 113.66}, "sites": [["Rb", "2a", 0, 0, 0], ["Ag", "2d", 0, 0.5, 0.5], ["Tc", "4i", 0.2149, 0, 0.6773], ["O", "4i", 0.1611, 0, 0.4201], ["O", "4i", 0.3924, 0, 0.7854], ["O", "8j", 0.1492, 0.2411, 0.7484]], "relaxed_in": "r²SCAN", "starting_structure": "a calculated one from the Alexandria database"}, "values": {"filled_shells": {"Rb 4p": {"electrons_per_atom": 6.0, "centre_eV": -8.99, "lower_mark_eV": -9.0, "upper_mark_eV": -8.8}, "Ag 4d": {"electrons_per_atom": 9.8, "centre_eV": -1.31, "lower_mark_eV": -3.0, "upper_mark_eV": -0.3}, "Tc 4d": {"electrons_per_atom": 4.2, "centre_eV": -5.45, "lower_mark_eV": -5.9, "upper_mark_eV": -4.8}, "O 2p": {"electrons_per_atom": 4.7, "centre_eV": -3.15, "lower_mark_eV": -5.6, "upper_mark_eV": -1.5}}, "shares_within_0.3_eV_of_the_valence_band_top_percent": {"Ag 4d": 61, "O 2p": 32, "Tc 4d": 5, "the rest": 3}, "shares_within_0.3_eV_of_the_conduction_band_bottom_percent": {"Tc 4d": 48, "O 2p": 41, "the rest": 11}, "shares_of_the_highest_filled_state_percent": {"Ag 4d": 63, "O 2p": 32, "Tc 4d": 2, "the rest": 3}, "shares_of_the_lowest_empty_state_percent": {"Tc 4d": 48, "O 2p": 36, "the rest": 16}}, "ground_state": {"method": "r²SCAN", "program": "our DFT code", "energy_above_hull_meV_per_atom": 30, "magnetic_order": "none"}, "notes_on_the_results": {"notes": ["The highest energy at which Rb 4p holds most of the states is −8.89 eV, and the next band begins 2.60 eV above that.", "The remaining notes are on the crystal's structure and ground state.", "The crystal's relaxation moved far from the starting structure."]}, "run_times": {"this_property": ["Our DFT code, r²SCAN single point with density of states (12 atoms, 100 k-points, 1,296-point k-mesh for the density of states): 35 s on 16 vCPUs (Intel Xeon)."]}}